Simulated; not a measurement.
{"formula": "YbS", "space_group": "Fm-3m", "property": "relaxed structure and ground state", "method": {"name": "r²SCAN+D3", "program": "dft", "in_general": "The crystal is relaxed with density functional theory in a plane-wave PAW code, using r²SCAN+D3, with spin. That is r²SCAN, a meta-GGA functional, with the D3(BJ) correction for dispersion forces. DFT starts from a learned potential's guess (PET-MAD or PET-OMat) where that lies near the starting structure, and from the starting structure too where the guess goes far. A few collinear magnetic orders are tried wherever a moment survives, and the relaxation keeps the starting symmetry unless such an order lowers it. All this is at 0 K, for perfectly ordered crystals, without zero-point energy, spin–orbit coupling or a Hubbard U. D3 adds an attraction between pairs of atoms, whose strength goes by their elements and their numbers of neighbours. It is used with Becke–Johnson damping and without its three-body term. D4 has one, but its pair terms differ too, since they depend on charges and have other fitted numbers. In the binding between layers, chains or molecules, that difference outweighed the triples in about half of 38 crystals that we compared. For some elements the pairs' strength can change abruptly with the number of neighbours, which put steps of up to 75 meV per atom in the energies of their measured crystals as we scaled the cells. Such steps turned up with Cr, Mn, Fe, Co, Ni, Ge, Mo, Tc, Ru, Pd, In, Sn, W, Re, Tl and Pb, though seldom with some of them.", "caveats": ["r²SCAN binds trivalent Yb too weakly, by about 0.6 eV for each Yb atom beyond its usual error, and divalent YbCl₂ by 0.4, in our tests against measurement."]}, "notes": ["r²SCAN binds trivalent Yb too weakly, by about 0.6 eV for each Yb atom beyond its usual error, and divalent YbCl₂ by 0.4, in our tests against measurement."], "caution": "Some of these results are doubtful; see the notes after them.", "structure": {"cell": {"a": 5.518}, "sites": [["Yb", "4a", 0, 0, 0], ["S", "4b", 0.5, 0.5, 0.5]], "relaxed_in": "r²SCAN+D3", "starting_structure": "a measured one from the Crystallography Open Database", "before_relaxation": {"space_group": "Fm-3m", "cell": {"a": 5.677}, "sites": [["Yb", "4a", 0, 0, 0], ["S", "4b", 0.5, 0.5, 0.5]]}}, "values": {"volume_Å3_per_atom": 21.0, "density_g_per_cm3": 8.11, "formation_energy_eV_per_atom": -2.523, "band_gap_eV": 0.0, "magnetic_order": "none"}, "measured": ["Measured at an unlisted temperature: a = 5.677 Å (Valence Instab. Relat. Narrow-Band Phenom., Proc. Int. Conf., page 61, 1977; COD 1538573). The relaxed volume is 8.2% smaller."], "notes_on_the_results": {"notes": ["Relaxed YbS: space group Fm-3m, 2 atoms in the primitive cell, 21.00 Å³ per atom, 8.11 g/cm³", "Neighbours: Yb has 6 S at 2.76 Å [YbS₆ octahedron]. S has 6 Yb at 2.76 Å. The shortest Yb–Yb distance is 3.90 Å.", "Formation energy: −2.523 eV per atom, from fcc Yb (space group Fm-3m) and orthorhombic S₈ (space group Fddd).", "Magnetism: no moments. No lower state came from starting with parallel spins.", "Band gap (r²SCAN+D3): none, as the valence and conduction bands overlap, by at least 0.15 eV. The density of states at the Fermi level, averaged over about 0.1 eV, is 0.51 per eV per atom. But r²SCAN puts ytterbium's filled 4f states too high, which often closes a gap. The electrons here nearly fill whole bands, so the real crystal may well be a semiconductor."], "on_the_method": {"caveats": ["The density of states at the Fermi level, averaged over about 0.1 eV, is 0.51 per eV per atom. But r²SCAN puts ytterbium's filled 4f states too high, which often closes a gap."]}}, "run_times": {"this_calculation": ["r²SCAN+D3 single point, 4 runs (2 atoms): from 3 s (6×6×6 k-mesh, spin-polarised) to 7 s (11×11×11 k-mesh, spin-polarised, light settings) on 4 vCPUs (Intel Xeon), summing to 17 s.", "r²SCAN+D3 relaxation, 2 runs (2 atoms): 10 s (12×12×12 k-mesh, 5 steps) and 11 s (17×17×17 k-mesh, 4 steps) on 4 vCPUs (Intel Xeon).", "r²SCAN+D3 single point with band energies (2 atoms, 1,024 k-points, bands at 177 k-points): 4 s on 4 vCPUs (Intel Xeon).", "s-dftd3, D3 dispersion energies at several volumes (2 atoms): 1 s on 4 vCPUs (AMD EPYC).", "Together these used 2.9 vCPU-minutes."]}}